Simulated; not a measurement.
{"formula": "ZnAlCr4S8", "space_group": "F-43m", "property": "relaxed structure and formation energy", "method": {"name": "r²SCAN", "program": "dft", "known_error": "On magnetic metals in our tests, it missed measured formation enthalpies by 0.08 eV per atom and volumes by 2% on average. Its competing phases and elements may have used any of our builds. Put on one zero, their energies agreed within 0.13 meV per atom in nine of ten, but about one magnetic run in fifty ended in another state."}, "notes": ["A learned potential took the relaxation's first steps, and DFT finished it. No distortion of lower symmetry was looked for, except any that an order of spins or orbitals brings, so the crystal may be unstable against one.", "The hull is built from a list of measured and predicted phases of these elements, in the same method. Most of those were relaxed by a learned potential and then loosely by DFT, which in a few left the potential's cell as it was.", "In our tests the cohesive energies of 22 transition metals missed by 0.4 eV per atom on average, and a compound carries its elements' errors in proportion.", "The states at the Fermi level are averaged over about 0.1 eV.", "A label such as S1 counts that element's sites, in the structure's order.", "Our list of phases has no other structure of this formula, so none was compared.", "Without a U, r²SCAN can turn an insulating sulfide or selenide with moments into a metal, as r²SCAN did GaV₄S₈ in our tests, though most such metals had no gap in HSE06 either.", "r²SCAN can give a metal moments that are too large, or that the real one lacks, and can choose the wrong order."], "structure": {"cell": {"a": 10.011}, "sites": [["Zn", "4a", 0, 0, 0], ["Al", "4c", 0.25, 0.25, 0.25], ["Cr", "16e", 0.6266, 0.6266, 0.6266], ["S", "16e", 0.3819, 0.3819, 0.3819], ["S", "16e", 0.8659, 0.8659, 0.8659]], "relaxed_in": "r²SCAN", "before_relaxation": {"source": "a guess, made by putting other elements into another crystal's structure, and relaxing or resizing it with learned potentials", "space_group": "F-43m", "cell": {"a": 10.005}, "sites": [["Zn", "4a", 0, 0, 0], ["Al", "4c", 0.25, 0.25, 0.25], ["Cr", "16e", 0.627, 0.627, 0.627], ["S", "16e", 0.382, 0.382, 0.382], ["S", "16e", 0.8656, 0.8656, 0.8656]]}}, "values": {"formation_energy_eV_per_atom": -1.073, "energy_above_hull_meV_per_atom": 20, "cohesive_energy_eV_per_atom": 4.12, "band_gap_eV": 0.0, "states_at_fermi_level_per_eV_per_atom": 0.31, "unenhanced_sommerfeld_coefficient_mJ_per_K2_per_mol_of_atoms": 0.74, "density_g_per_cm3": 3.69, "volume_Å3_per_atom": 17.92, "magnetic_order": "ferromagnetic", "kind_of_order_is_decided_in_this_method": true, "net_moment_μB_per_formula_unit": 12.63, "dimensions_of_bonding": 3, "is_polar": false, "nearest_neighbours_Å": {"Al–S": 2.29, "Zn–S": 2.33, "Cr–S": 2.4}, "neighbours": {"Zn": "4 S at 2.33 Å [ZnS₄ tetrahedron]", "Al": "4 S at 2.29 Å [AlS₄ tetrahedron]", "Cr": "6 S (3 at 2.40 and 3 at 2.45 Å) [CrS₆ octahedron, angles 86 to 94°]", "S1": "1 Al at 2.29 Å and 3 Cr at 2.45 Å", "S2": "1 Zn at 2.33 Å and 3 Cr at 2.40 Å"}, "shortest_distances_of_other_pairs_Å": {"Cr–Cr": 3.49}, "lowest_mixture_of_other_formulas": [{"formula": "AlCr5S8", "space_group": "F-43m", "share_of_atoms": 0.5, "formation_energy_eV_per_atom": -1.078, "structure_is_from": "OQMD"}, {"formula": "Zn2AlCr3S8", "space_group": "R-3m", "share_of_atoms": 0.5, "formation_energy_eV_per_atom": -1.109, "structure_is_by_analogy": true}], "energy_above_that_mixture_meV_per_atom": 20}, "notes_on_the_results": {"notes": ["Through its 4 S, Zn shares corners with 12 Cr. Through its 4 S, Al shares corners with 12 Cr. Through its 6 S, Cr shares edges with 6 Cr, and corners with 3 Zn and 3 Al.", "The formation energy is relative to hcp Zn, fcc Al, antiferromagnetic bcc Cr and orthorhombic S₈.", "The relaxed crystal is itself among the listed phases, one built by analogy with a form of CuAlCr₄S₈.", "Its Fermi level lies about 0.8 eV above a gap of about 0.9 eV, with 1 electron between them for every 14 atoms."]}, "run_times": {"relaxation_and_ground_state": ["The learned potential PET-OMat, first guess at the structure, which DFT may not use (14 atoms): 9 s on 4 vCPUs (AMD EPYC).", "r²SCAN single point, 4 runs (14 atoms): from 10 s (6×6×6 k-mesh, light settings) to 22 s (7×7×7 k-mesh, spin-polarised) on 4 vCPUs (AMD EPYC), summing to 64 s.", "r²SCAN single point, 6 runs (spin-polarised): from 11 s (28 atoms, 108 k-points, light settings) to 21 s (14 atoms, 7×7×7 k-mesh) on 16 vCPUs (AMD EPYC), summing to 95 s.", "r²SCAN relaxation, 2 runs (14 atoms, 6×6×6 k-mesh, spin-polarised): 14 s (5 steps) and 26 s (4 steps) on 16 vCPUs (AMD EPYC).", "r²SCAN single point with band energies (14 atoms, 7×7×7 k-mesh, bands at 45 k-points, spin-polarised): 19 s on 16 vCPUs (AMD EPYC).", "Together these used 46 vCPU-minutes."]}}